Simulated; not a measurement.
{"formula": "NaCaBiO3", "space_group": "C2/c", "property": "refractive index and optical absorption", "method": {"name": "r²SCAN by independent particles, moved to HSE06's gap, without excitons, local fields, phonons or spin–orbit coupling", "program": "dft", "known_error": "In our tests on 54 crystals with direct gaps over 1.2 eV, it missed the refractive index measured below the gap by 3% on average, while Abbe numbers were about a quarter too high, and absorption near the edge was often only half the measured."}, "notes": ["If p, d or f levels of Bi form a band edge, spin–orbit coupling mixes them, which can shrink the spread between polarisations.", "The onsets share the error of HSE06's gap. In our tests on 56 compounds of Tl, Pb or Bi, HSE06 without spin–orbit coupling missed the measured gap by 0.5 eV on average, and was usually too wide.", "Coordinates of k are in the reciprocal axes of the conventional cell.", "The remaining notes are on the crystal's structure and ground state.", "With spin–orbit coupling a gap in r²SCAN is usually too narrow, so it needn't be nearer the real one than the gap without."], "caution": "Some of these results are doubtful; see the notes after them.", "structure": {"cell": {"a": 6.004, "b": 10.223, "c": 5.993, "beta": 110.71}, "sites": [["Na", "4e", 0, 0.5792, 0.25], ["Ca", "4e", 0, 0.2552, 0.25], ["Bi", "4e", 0, 0.9126, 0.25], ["O", "4c", 0.25, 0.25, 0], ["O", "8f", 0.2348, 0.0901, 0.5008]], "relaxed_in": "r²SCAN", "starting_structure": "a calculated one, made by putting other elements into a structure from the Materials Project or the Crystallography Open Database and relaxing it with the learned potential PET-OMat"}, "values": {"refractive_index_at_long_wavelengths": 2.27, "electronic_permittivity": 5.13, "refractive_index_at_589_nm": 2.4, "refractive_index_at_589_nm_by_polarisation": {"at 29° from a": 2.28, "along b": 2.45, "at 50° from c": 2.47}, "birefringence_at_long_wavelengths": 0.127, "birefringence_at_589_nm": 0.194, "abbe_number": 11, "onset_of_direct_absorption_at_1_per_μm_eV": 3.12, "onset_above_band_gap_eV": 0.04, "onset_of_direct_absorption_at_10_per_μm_eV": 3.45, "direct_absorption_at_589_nm_per_μm": 0, "efficiency_of_an_ideal_solar_cell_0.5_μm_thick_by_direct_absorption_percent": 3.2}, "ground_state": {"method": "r²SCAN", "program": "dft", "energy_above_hull_meV_per_atom": 39, "magnetic_order": "none"}, "notes_on_the_results": {"notes": ["Every transition is moved up by 0.53 eV, which makes the least direct gap 3.09 eV, as in HSE06. That is also its band gap, to within 0.02 eV.", "The transition across r²SCAN's least direct gap, at the zone-boundary point k = (0, 1, 0), is allowed: its Kane energy 2|p|²/m is 1.06 eV, as a mean over polarisations.", "Some polarisation reaches 1 per μm at 3.09 eV, and at 3.45 eV all of them do, a spread of 0.36 eV. The first polarisation lies at 39° from a and the last at 20° from c, 88° apart.", "Up to 10 eV, the mean ε₂, smoothed by 0.1 eV, has peaks of 5.5 at 4.2 eV and 8.9 at 5.9 eV.", "Sunlight (AM1.5G) offers 1.4 mA/cm² above the band gap of 3.08 eV, of which a film 500 nm thick on a mirror, with no reflection at its front, absorbs 1.3. With only the radiative loss of a perfect absorber with that gap, a film's efficiency would be 3.2%.", "Spin–orbit coupling, which is left out, narrows the least direct gap by 0.75 eV, and may move the onsets by as much. The Abbe number would be lower, with the edge so near to blue light. A solar cell's efficiency could be far from this one.", "The remaining notes are on the crystal's structure and ground state.", "Without spin–orbit coupling, a wide gap in r²SCAN of an oxide of Bi is typically within about 10% of the measured edge of absorption."]}, "run_times": {"this_property": ["HSE06 single point with band energies (12 atoms, 63 k-points, bands at 5 k-points): 15 s on 16 vCPUs (Intel Xeon Platinum 8488C).", "r²SCAN single point with independent-particle optics (12 atoms, 96 k-points, 100 bands, k·p interpolation between the k-points): 1.7 min on 4 vCPUs (Intel Xeon).", "r²SCAN single point with independent-particle optics (12 atoms, 96 k-points, 1 k-point for the optics, 30 empty bands): 26 s on 4 vCPUs (Intel Xeon).", "Together these used 13 vCPU-minutes."]}}